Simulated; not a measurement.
{"formula": "PtAg3", "space_group": "P4/mmm", "property": "relaxed structure and formation energy", "method": {"name": "r²SCAN", "program": "our DFT code", "known_error": "On alloys and other crystals with few anions or none in our tests, it missed measured formation enthalpies by 0.05 eV per atom and volumes by 1.5% on average. Its competing phases and elements may have used any of our builds. Put on one zero, their energies agreed within 0.13 meV per atom in nine of ten, but about one magnetic run in fifty ended in another state."}, "notes": ["A learned potential took the relaxation's first steps, and DFT finished it. No distortion of lower symmetry was looked for, except any that an order of spins or orbitals brings, so the crystal may be unstable against one.", "The values with spin–orbit coupling rest on a further run, with no atom moved. All the others leave it out. In our tests on six compounds, our DFT code and VASP differed by 0.01 eV per atom on average in the coupling's effect on the formation energy.", "The hull is built from a list of measured and predicted phases of these elements, in the same method. Most of those were relaxed by a learned potential and then loosely by DFT, which in a few left the potential's cell as it was.", "In our tests the cohesive energies of 22 transition metals missed by 0.4 eV per atom on average, and a compound carries its elements' errors in proportion.", "The states at the Fermi level are averaged over about 0.1 eV.", "A label such as Ag1 counts that element's sites, in the structure's order.", "The formation energy is relative to fcc Pt and fcc Ag."], "structure": {"cell": {"a": 2.841, "c": 8.241}, "sites": [["Pt", "1a", 0, 0, 0], ["Ag", "1b", 0, 0, 0.5], ["Ag", "2h", 0.5, 0.5, 0.2448]], "relaxed_in": "r²SCAN", "before_relaxation": {"source": "a calculated one from the Alexandria database", "space_group": "P4/mmm", "cell": {"a": 2.866, "c": 8.349}, "sites": [["Pt", "1a", 0, 0, 0], ["Ag", "1b", 0, 0, 0.5], ["Ag", "2h", 0.5, 0.5, 0.2442]]}}, "values": {"formation_energy_eV_per_atom": -0.011, "energy_above_hull_meV_per_atom": 34, "cohesive_energy_eV_per_atom": 3.58, "band_gap_eV": 0.0, "states_at_fermi_level_per_eV_per_atom": 0.33, "unenhanced_sommerfeld_coefficient_mJ_per_K2_per_mol_of_atoms": 0.78, "density_g_per_cm3": 12.95, "volume_Å3_per_atom": 16.63, "magnetic_order": "none", "formation_energy_with_spin_orbit_eV_per_atom": 0.003, "band_gap_with_spin_orbit_eV": 0.0, "states_at_fermi_level_with_spin_orbit_per_eV_per_atom": 0.37, "dimensions_of_bonding": 3, "is_polar": false, "nearest_neighbours_Å": {"Ag–Ag": 2.84, "Pt–Pt": 2.84}, "neighbours": {"Pt": "4 Pt at 2.84 Å and 8 Ag at 2.85 Å [cuboctahedron]", "Ag1": "12 Ag (4 at 2.84 and 8 at 2.91 Å) [cuboctahedron]", "Ag2": "8 Ag (4 at 2.84 and 4 at 2.91 Å) and 4 Pt at 2.85 Å [cuboctahedron]"}, "lowest_mixture_of_other_formulas": [{"formula": "PtAg2", "space_group": "P-3m1", "share_of_atoms": 0.6, "formation_energy_eV_per_atom": -0.057, "structure_is_from": "Alexandria"}, {"formula": "PtAg7", "space_group": "Fm-3m", "share_of_atoms": 0.4, "formation_energy_eV_per_atom": -0.026, "structure_is_from": "Alexandria"}], "energy_above_that_mixture_meV_per_atom": 34}, "notes_on_the_results": {"notes": ["Another structure of this formula, one from the Materials Project in space group Pm-3m, lies 7 meV per atom below the crystal. That structure has a formation energy of −0.018 eV per atom and 16.6 Å³ per atom, and is listed with 4 atoms in its primitive cell. On its own mesh of k-points, that structure's gap is zero in r²SCAN. The Materials Project or the COD lists a sample in that space group.", "No lower state came from starting with parallel spins."]}, "run_times": {"relaxation_and_ground_state": ["The learned potential PET-MAD, first guess at the structure, which DFT may not use (4 atoms): 14 s on 4 vCPUs (Intel Xeon).", "Our DFT code, r²SCAN single point, 4 runs (4 atoms): from 5 s (432 k-points, light settings) to 8 s (432 k-points, spin-polarised, light settings) on 4 vCPUs (Intel Xeon), summing to 28 s.", "Our DFT code, r²SCAN relaxation (4 atoms, 588 k-points, 5 steps): 12 s on 4 vCPUs (Intel Xeon).", "Our DFT code, r²SCAN relaxation (4 atoms, 3,240 k-points, 7 steps): 18 s on 16 vCPUs (Intel Xeon).", "Our DFT code, r²SCAN single point with band energies (4 atoms, 726 k-points, bands at 288 k-points): 15 s on 4 vCPUs (Intel Xeon).", "Our DFT code, r²SCAN single point with density of states (4 atoms, 2,000 k-points): 20 s on 4 vCPUs (Intel Xeon).", "Our DFT code, r²SCAN+SOC single point with density of states (4 atoms, 2,000 k-points): 22 s on 16 vCPUs (Intel Xeon).", "Together these used 17 vCPU-minutes."]}}